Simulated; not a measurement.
{"formula": "FeAsO", "space_group": "P2_1/c", "property": "relaxed structure and formation energy", "method": {"name": "r²SCAN", "program": "dft", "known_error": "On oxides and halides in our tests, it missed measured formation enthalpies by 0.07 eV per atom and volumes by 1% on average. Its competing phases and elements may have used any of our builds. Put on one zero, their energies agreed within 0.13 meV per atom in nine of ten, but about one magnetic run in fifty ended in another state."}, "notes": ["The hull is built from a list of measured and predicted phases of these elements, in the same method. Most of those were relaxed by a learned potential and then loosely by DFT, which in a few left the potential's cell as it was.", "In our tests the cohesive energies of 22 transition metals missed by 0.4 eV per atom on average, and a compound carries its elements' errors in proportion.", "The states at the Fermi level are averaged over about 0.1 eV.", "Our list of phases has no other structure of this formula, so none was compared.", "Without a U, r²SCAN can turn an insulating oxide or halide with moments into a metal.", "r²SCAN can give a metal moments that are too large, or that the real one lacks, and can choose the wrong order."], "values": {"formation_energy_eV_per_atom": -0.584, "energy_above_hull_meV_per_atom": 405, "cohesive_energy_eV_per_atom": 4.04, "band_gap_eV": 0.0, "states_at_fermi_level_per_eV_per_atom": 0.21, "unenhanced_sommerfeld_coefficient_mJ_per_K2_per_mol_of_atoms": 0.49, "density_g_per_cm3": 6.15, "volume_Å3_per_atom": 13.21, "magnetic_order": "antiferromagnetic", "kind_of_order_is_decided_in_this_method": true, "net_moment_μB_per_formula_unit": 0.0, "dimensions_of_bonding": 3, "is_polar": false, "nearest_neighbours_Å": {"As–O": 1.9, "Fe–O": 2.03}, "neighbours": {"Fe": "3 O (1 at 2.03, 1 at 2.12 and 1 at 2.15 Å) and 3 As (1 at 2.41, 1 at 2.47 and 1 at 2.50 Å) [FeO₃As₃ octahedron, angles 74 to 100°; 2 more As at 3.20 to 3.22 Å]", "As": "1 O at 1.90 Å and 3 Fe (1 at 2.41, 1 at 2.47 and 1 at 2.50 Å)", "O": "1 As at 1.90 Å and 3 Fe (1 at 2.03, 1 at 2.12 and 1 at 2.15 Å)"}, "shortest_distances_of_other_pairs_Å": {"Fe–Fe": 3.02}, "lowest_mixture_of_other_formulas": [{"formula": "Fe3O4", "space_group": "Fd-3m", "share_of_atoms": 0.583, "formation_energy_eV_per_atom": -1.639, "structure_is_from": "the Materials Project"}, {"formula": "FeAs2", "space_group": "Pnnm", "share_of_atoms": 0.25, "formation_energy_eV_per_atom": -0.134, "structure_is_from": "the Materials Project"}, {"formula": "As", "share_of_atoms": 0.167}], "energy_above_that_mixture_meV_per_atom": 405}, "structure": {"cell": {"a": 5.509, "b": 5.331, "c": 5.503, "beta": 101.26}, "sites": [["Fe", "4e", 0.2069, 0.018, 0.2244], ["As", "4e", 0.342, 0.596, 0.1701], ["O", "4e", 0.1464, 0.1106, 0.8376]], "relaxed_in": "r²SCAN", "before_relaxation": {"source": "a calculated one from the Alexandria database", "space_group": "P2_1/c", "cell": {"a": 5.808, "b": 5.756, "c": 5.478, "beta": 94.84}, "sites": [["Fe", "4e", 0.1992, 0.0489, 0.1999], ["As", "4e", 0.3442, 0.5945, 0.1521], ["O", "4e", 0.1423, 0.1021, 0.8257]]}}, "notes_on_the_results": {"notes": ["DFT reaches this structure both by itself and after a learned potential has taken the relaxation's first steps. No distortion of lower symmetry was looked for, except any that an order of spins or orbitals brings, so the crystal may be unstable against one.", "Through its 3 O, Fe shares an edge with 1 Fe, and corners with 4 Fe (Fe–O–Fe 118 to 120°). That count leaves out As.", "The formation energy is relative to ferromagnetic bcc Fe, black As (not its usual form) and O₂ molecules.", "The relaxed crystal is itself among the listed phases, one from Alexandria.", "It has no gap, as the valence and conduction bands overlap, by at least 0.46 eV."]}, "run_times": {"relaxation_and_ground_state": ["The learned potential PET-OMat, first guess at the structure, which DFT may not use (12 atoms): 11 s on 4 vCPUs (AMD EPYC).", "r²SCAN single point, 3 runs (12 atoms): from 15 s (280 k-points, light settings) to 20 s (54 k-points, spin-polarised) on 4 vCPUs (AMD EPYC), summing to 52 s.", "r²SCAN single point, 23 runs (spin-polarised): from 11 s (12 atoms, 280 k-points, light settings) to 43 s (12 atoms, 250 k-points, light settings) on 16 vCPUs, summing to 9.2 min.", "r²SCAN relaxation, 6 runs (spin-polarised): from 13 s (12 atoms, 90 k-points, 2 steps) to 54 s (12 atoms, 240 k-points, 10 steps) on 16 vCPUs (AMD EPYC), summing to 3.3 min.", "r²SCAN single point with band energies, 3 runs (24 atoms, 320 k-points, spin-polarised): from 48 s (bands at 30 k-points) to 1.8 min (bands at 234 k-points) on 16 vCPUs (AMD EPYC), summing to 4.0 min.", "Together these used 4.5 vCPU-hours."]}}